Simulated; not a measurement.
{"series": "Guests making the same hops into vacancies of amorphous Ru₅₀Ti₅₀, in which only the guest changes", "guest": "Pd", "host": "amorphous Ru₅₀Ti₅₀", "what": "One Pd atom on a site of Ru or Ti, hopping into a vacancy of that site's element beside it. A real glass needn't diffuse by vacancies, which can close up, above all when it's warm.", "method": "Plane-wave PAW DFT in our DFT code, in neutral cells at the host's own lattice, with a Gaussian smearing of 0.1 eV and no vibrational terms. r²SCAN relaxed the atoms to about 0.025 eV/Å, and ran climbing-image elastic bands to 0.06, at the one k-point (¼, ¼, ¼) and without the program's default test that a top has only one unstable direction. Its energies are single points with a search for lower electronic states, on a shifted 2×2×2 mesh, with a smooth cutoff centred on 510 eV, and are extrapolated to no smearing. PBEsol and RPBE have the same structures, scaled to the host's volume in that functional, with no relaxation or search of their own, so a very low barrier can come out negative. They start from r²SCAN's state, or for a foreign guest from V to Ni afresh, with a moment on it.", "search": "The learned potential PET-MAD-S 1.6 tried 24 random vacancies, each with up to three of its nearest like atoms. 20 stayed open at both ends of a hop with a barrier, and each took its easiest such hop. r²SCAN ran 12 of them for the host's own atom, and these are among those that it confirmed. So they aren't a fair sample of all its sites, and probably favour that atom over a guest. A guest starts from that atom's band. The potential also relaxed three bowed paths for it, and r²SCAN ran the lowest that went another way, if that was about as low. Other neighbours' hops, and the vacancy's way back round the guest, weren't tried.", "definitions": "The substitution energy is that of exchanging a host atom for the guest, with both elements as reservoirs. It and the binding count from any lower state to which the host relaxed once its atom was put back (host_settled_by_eV). A vacancy's formation energy is against its own element too. The binding is positive where the guest makes the vacancy cheaper to form. The barrier is the path's top over its start. The activation over the host's own atom is the guest's barrier, less that atom's on the same hop and less the binding. An element's reference is its crystal, relaxed in each functional: face-centred cubic Pd (μB an atom: 0.4 in r²SCAN, 0.2 in PBEsol, 0.4 in RPBE, though the real metal is no magnet); hexagonal close-packed Ru; hexagonal close-packed Ti. A rate is (kT/h) exp(−barrier/kT), with that prefactor assumed, for a guest that is already at the start. It ignores the hop back, and so is no rate of diffusion. Neighbours lie within 0.45 Å of the sum of the two covalent radii. Charges and volumes are Bader's, and are null where the program warned of unstable basins at or beside the guest, and for Be, whose charges proved erratic. Moments are Hirshfeld's, and in a host that is otherwise no magnet a small one on the cell alone may be an artefact. atoms_near lists those within 3.6 Å of the guest, by their x, y and z from it in Å. band is at the one k-point, and gives each image's distance of the guest from its start in Å, and its energy in eV. Of the other bands, an unfinished one was usually stopped as too high, so its top is no saddle, and one to no well ends under 0.05 eV below its top. band's_warnings are the program's own codes. estimated_change_at_a_relaxed_volume_eV comes from the pressures and the bulk modulus, and isn't included in any value.", "lab_check": "This missed its check. In 14 cases in glasses of metals alone, changes between guests in the main method's mean activation over the host's own atom were set against those in measured activation energies of diffusion (Hahn et al., 1987; Dörner and Mehrer, 1991; Sharma et al., 1994; Faupel et al., 2003). They were off by a mean of 0.28 eV, or 99% of their measured size, and 3 of the 6 over 0.3 eV had the right sign. No barrier, binding, substitution energy or vacancy's energy was checked by itself.", "known_errors": "Sites differ, and one guest's barriers in one host scatter by a median 60% of their mean. A missed path leaves a barrier too high. Twice as many bowed paths from another seed moved 48 barriers by a mean of 0.000 eV (0.0% of their mean size). Going from the one k-point to the mesh moved 1309 barriers of voids and vacancies by a mean of 0.05 eV (5% of their mean size), and a 3×3×3 mesh then moved 16 voids' barriers by a mean of 0.02 eV (1% of their mean size). VASP's r²SCAN, on the same structures, differed from 23 barriers by a mean of 0.005 eV (0.5% of their mean size). The test of a top's order left 13 voids' barriers unchanged, 12 of them in metallic glasses. Three more, in trial cells of nitrides, gave no comparison, as the repeat found a lower start. No larger cell was tried.", "the_host": {"cells": "3 periodic cells with no surface, chosen from four or five for a low energy and no strong Bragg peak, though so small a cell can be partly ordered or demixed. Learned potentials quenched them from the melt (NEP89, under 1 GPa, at about 100 K/ps; PET-MAD-S 1.6 at about 100 and 2000 K/ps). The learned PET-MAD-S 1.6 annealed each briefly and kept whichever of 510 or more local disturbances, swaps of unlike atoms among them, lowered it, and r²SCAN relaxed it to about zero stress. Such a glass can still settle further, and a deposited film can be more porous, less pure or crystalline.", "atoms_in_a_cell": {"Ru": 50, "Ti": 50}, "in_r²SCAN_without_spin": {"density_g_cm3": 8.17, "one_cell's_rough_bulk_modulus_GPa": 200, "states_at_the_Fermi_level_per_eV_and_atom": 0.7, "mean_Bader_charges_e": {"Ru": -1.29, "Ti": 1.29}}}, "over_the_hops": {"on_Ru_sites": {"substitution_energy_eV": {"count": 3, "mean": {"r²SCAN": -0.13, "PBEsol": -0.25, "RPBE": -0.18}, "r²SCAN's_range": [-0.29, -0.01], "r²SCAN's_standard_error": 0.08, "methods'_agreement_beyond_0.05_eV": {"on_each_member's_sign": {"agree": 2, "disagree": 0, "too_close_to_tell": 1}, "on_each_pair's_order": {"agree": 3, "disagree": 0}}}, "binding_to_the_vacancy_eV": {"count": 3, "mean": {"r²SCAN": 0.06, "PBEsol": 0.06, "RPBE": 0.06}, "r²SCAN's_range": [-0.03, 0.23], "r²SCAN's_standard_error": 0.09, "methods'_agreement_beyond_0.05_eV": {"on_each_member's_sign": {"agree": 1, "disagree": 0, "too_close_to_tell": 2}, "on_each_pair's_order": {"agree": 2, "disagree": 0, "too_close_to_tell": 1}}}, "barrier_eV": {"count": 3, "mean": {"r²SCAN": 0.43, "PBEsol": 0.42, "RPBE": 0.4}, "r²SCAN's_range": [0.17, 0.8], "r²SCAN's_standard_error": 0.19, "methods'_agreement_beyond_0.05_eV": {"on_each_member's_sign": {"agree": 3, "disagree": 0}, "on_each_pair's_order": {"agree": 3, "disagree": 0}}}, "activation_over_the_host's_own_atom_eV": {"count": 3, "mean": {"PBEsol": -0.33, "RPBE": -0.33}, "r²SCAN's_range": [-0.13], "r²SCAN's_standard_error": 0.12, "methods'_agreement_beyond_0.05_eV": {"on_each_member's_sign": {"agree": 3, "disagree": 0}, "on_each_pair's_order": {"agree": 3, "disagree": 0}}}}, "on_Ti_sites": {"substitution_energy_eV": {"count": 1, "mean": {"r²SCAN": 0.62, "PBEsol": 0.49, "RPBE": 0.49}, "methods'_agreement_beyond_0.05_eV": {"on_each_member's_sign": {"agree": 1, "disagree": 0}}}, "binding_to_the_vacancy_eV": {"count": 1, "mean": {"r²SCAN": 0.13, "PBEsol": 0.06, "RPBE": 0.07}, "methods'_agreement_beyond_0.05_eV": {"on_each_member's_sign": {"agree": 1, "disagree": 0}}}, "barrier_eV": {"count": 1, "mean": {"r²SCAN": 1.01, "RPBE": 0.86}, "methods'_agreement_beyond_0.05_eV": {"on_each_member's_sign": {"agree": 1, "disagree": 0}}}, "activation_over_the_host's_own_atom_eV": {"count": 1, "mean": {"PBEsol": 0.02, "RPBE": -0.11}, "methods'_agreement_beyond_0.05_eV": {"on_each_member's_sign": {"agree": 0, "disagree": 0, "too_close_to_tell": 1}}}}}, "hops": [{"hop": 1, "cell": 1, "between_sites_of": "Ru", "barrier_eV": {"r²SCAN": 0.8, "PBEsol": 0.84, "RPBE": 0.76}, "end_over_start_eV": {"r²SCAN": 0.5, "PBEsol": 0.55, "RPBE": 0.52}, "substitution_energy_eV": {"r²SCAN": -0.08, "PBEsol": -0.21, "RPBE": -0.16}, "binding_to_the_vacancy_eV": {"r²SCAN": 0.23, "PBEsol": 0.21, "RPBE": 0.2}, "activation_over_the_host's_own_atom_eV": {"r²SCAN": -0.13, "PBEsol": -0.1, "RPBE": -0.11}, "barrier_of_the_host's_own_atom_eV": {"r²SCAN": 0.7, "RPBE": 0.68}, "vacancy's_formation_energy_with_no_guest_eV": {"r²SCAN": 1.43, "PBEsol": 1.34, "RPBE": 1.22}, "log10_of_the_hop's_rate_per_s": {"100 °C": {"r²SCAN": 2.1, "PBEsol": 1.6, "RPBE": 2.6, "spread": 1.0}, "400 °C": {"r²SCAN": 7.1, "PBEsol": 6.9, "RPBE": 7.4, "spread": 0.5}}, "in_r²SCAN": {"with_no_vacancy": {"distance_from_the_site_Å": 0.2, "neighbours": {"Ru": {"count": 4, "shortest_Å": 2.64, "mean_Å": 2.87}, "Ti": {"count": 8, "shortest_Å": 2.51, "mean_Å": 2.82}}, "charge_e": -1.28, "volume_Å³": 20.5, "moment_μB": 0.0}, "at_the_start": {"neighbours": {"Ru": {"count": 2, "shortest_Å": 2.65, "mean_Å": 2.73}, "Ti": {"count": 9, "shortest_Å": 2.61, "mean_Å": 2.89}}, "charge_e": -1.53, "volume_Å³": 23.6, "moment_μB": 0.0, "atoms_near": "Ti -2.28 -1.06 -0.71; Ru 1.62 -2.04 -0.50; Ti 0.58 1.54 2.16; Ti -1.67 -0.42 2.12; Ti -0.73 1.23 -2.41; Ru 2.70 0.54 0.54; Ti 0.73 2.78 -0.30; Ti 2.25 0.07 -1.96; Ti -0.06 -1.80 -2.39; Ti -2.29 1.88 0.60; Ti -0.45 -3.17 0.46"}, "at_the_top": {"neighbours": {"Ru": {"count": 5, "shortest_Å": 2.63, "mean_Å": 3.0}, "Ti": {"count": 6, "shortest_Å": 2.48, "mean_Å": 2.87}}, "charge_e": -1.15, "volume_Å³": 22.4, "moment_μB": 0.0, "atoms_near": "Ti -2.09 0.34 1.29; Ti 0.38 2.20 1.25; Ru 1.48 -1.41 -1.66; Ti -2.21 -0.40 -1.57; Ti -0.54 -2.69 -0.58; Ru 2.54 1.19 -0.48; Ru 1.13 -2.36 1.66; Ru 2.32 0.24 2.17; Ru -1.72 -1.96 1.95; Ti 0.08 -0.60 3.21; Ti 3.08 -1.27 0.44; Ti -2.39 2.48 -0.38"}, "moving_most_across_the_top": "the guest", "at_the_end": {"neighbours": {"Ru": {"count": 5, "shortest_Å": 2.64, "mean_Å": 2.8}, "Ti": {"count": 6, "shortest_Å": 2.5, "mean_Å": 2.76}}, "charge_e": -1.13, "volume_Å³": 20.7, "moment_μB": 0.0}, "jump_Å": 1.81, "neighbours_left_behind": 5, "other_atoms_that_moved_over_1_Å": [], "band": [[0.0, 0.0], [0.2, 0.06], [0.5, 0.32], [0.9, 0.68], [1.2, 0.81], [1.6, 0.64], [1.8, 0.53]], "moved_with_spin": false, "rise_in_the_cell's_pressure_from_start_to_top_GPa": 0.29, "estimated_change_at_a_relaxed_volume_eV": {"barrier": 0.01}}}, {"hop": 2, "cell": 1, "between_sites_of": "Ru", "barrier_eV": {"r²SCAN": 0.33, "PBEsol": 0.32, "RPBE": 0.3}, "end_over_start_eV": {"r²SCAN": 0.25, "PBEsol": 0.27, "RPBE": 0.25}, "substitution_energy_eV": {"r²SCAN": -0.01, "PBEsol": -0.15, "RPBE": -0.07}, "binding_to_the_vacancy_eV": {"r²SCAN": -0.03, "PBEsol": -0.03, "RPBE": -0.01}, "activation_over_the_host's_own_atom_eV": {"r²SCAN": -0.39, "PBEsol": -0.34, "RPBE": -0.36}, "barrier_of_the_host's_own_atom_eV": {"r²SCAN": 0.74, "PBEsol": 0.69, "RPBE": 0.67}, "vacancy's_formation_energy_with_no_guest_eV": {"r²SCAN": 1.45, "PBEsol": 1.38, "RPBE": 1.3}, "log10_of_the_hop's_rate_per_s": {"100 °C": {"r²SCAN": 8.5, "PBEsol": 8.6, "RPBE": 8.9, "spread": 0.4}, "400 °C": {"r²SCAN": 10.7, "PBEsol": 10.7, "RPBE": 10.9, "spread": 0.2}}, "in_r²SCAN": {"with_no_vacancy": {"distance_from_the_site_Å": 0.1, "neighbours": {"Ru": {"count": 4, "shortest_Å": 2.64, "mean_Å": 2.86}, "Ti": {"count": 7, "shortest_Å": 2.63, "mean_Å": 2.7}}, "charge_e": -1.28, "volume_Å³": 20.2, "moment_μB": 0.0}, "at_the_start": {"neighbours": {"Ru": {"count": 3, "shortest_Å": 2.76, "mean_Å": 3.03}, "Ti": {"count": 7, "shortest_Å": 2.61, "mean_Å": 2.71}}, "charge_e": -1.49, "volume_Å³": 23.2, "moment_μB": 0.0, "atoms_near": "Ti -1.18 2.19 0.78; Ti -2.24 -0.68 1.20; Ti 2.60 0.38 0.34; Ti 0.84 1.65 -1.95; Ti 0.80 -1.72 1.95; Ti 0.59 -2.45 -1.09; Ru -0.53 -0.56 -2.65; Ti -2.44 0.25 -1.57; Ru -1.98 -2.22 -0.77; Ru 2.21 -0.77 -2.29; Ru 1.92 2.75 0.22; Ti -0.57 0.76 3.34"}, "at_the_top": {"neighbours": {"Ru": {"count": 2, "shortest_Å": 2.78, "mean_Å": 2.96}, "Ti": {"count": 8, "shortest_Å": 2.53, "mean_Å": 2.82}}, "charge_e": -1.57, "volume_Å³": 24.1, "moment_μB": 0.0, "atoms_near": "Ti 2.04 -0.44 -1.44; Ti 0.09 -2.49 0.50; Ti -1.46 0.24 2.09; Ti -1.94 1.64 -0.62; Ti 0.21 2.54 1.09; Ru 1.32 2.10 -1.26; Ti -2.72 -1.26 -0.35; Ru 2.83 0.98 0.92; Ti 1.37 0.23 2.93; Ti 0.05 0.87 -3.21; Ti 2.81 -1.57 1.29"}, "moving_most_across_the_top": "the guest", "at_the_end": {"neighbours": {"Ru": {"count": 3, "shortest_Å": 2.83, "mean_Å": 2.94}, "Ti": {"count": 8, "shortest_Å": 2.51, "mean_Å": 2.8}}, "charge_e": -1.54, "volume_Å³": 23.5, "moment_μB": 0.0}, "jump_Å": 2.23, "neighbours_left_behind": 6, "other_atoms_that_moved_over_1_Å": [], "band": [[0.0, 0.0], [0.3, 0.13], [1.0], [1.4, 0.34], [1.8], [2.0, 0.34], [2.2, 0.3]], "moved_with_spin": false, "rise_in_the_cell's_pressure_from_start_to_top_GPa": 0.22, "estimated_change_at_a_relaxed_volume_eV": {"barrier": 0.01}}}, {"hop": 3, "cell": 2, "between_sites_of": "Ru", "barrier_eV": {"r²SCAN": 0.17, "PBEsol": 0.1, "RPBE": 0.15}, "end_over_start_eV": {"r²SCAN": -0.22, "PBEsol": -0.24, "RPBE": -0.22}, "substitution_energy_eV": {"r²SCAN": -0.29, "PBEsol": -0.39, "RPBE": -0.3}, "binding_to_the_vacancy_eV": {"r²SCAN": -0.02, "PBEsol": 0.0, "RPBE": 0.0}, "activation_over_the_host's_own_atom_eV": {"PBEsol": -0.56, "RPBE": -0.5}, "vacancy's_formation_energy_with_no_guest_eV": {"PBEsol": 1.84, "RPBE": 1.68}, "log10_of_the_hop's_rate_per_s": {"100 °C": {"r²SCAN": 10.6, "PBEsol": 11.5, "RPBE": 10.9, "spread": 0.9}, "400 °C": {"r²SCAN": 11.9, "PBEsol": 12.4, "RPBE": 12.0, "spread": 0.5}}, "in_r²SCAN": {"with_no_vacancy": {"distance_from_the_site_Å": 0.1, "neighbours": {"Ru": {"count": 8, "shortest_Å": 2.62, "mean_Å": 2.83}, "Ti": {"count": 4, "shortest_Å": 2.52, "mean_Å": 2.68}}, "charge_e": -0.82, "volume_Å³": 17.5, "moment_μB": 0.0}, "at_the_start": {"neighbours": {"Ru": {"count": 7, "shortest_Å": 2.6, "mean_Å": 2.84}, "Ti": {"count": 4, "shortest_Å": 2.57, "mean_Å": 2.63}}, "charge_e": -0.86, "volume_Å³": 18.5, "moment_μB": 0.0, "cell's_moment_μB": 0.9, "atoms_near": "Ti 0.97 0.29 2.36; Ti 1.77 -1.88 -0.21; Ru -2.49 -0.73 0.20; Ti 0.67 2.53 0.15; Ru 0.50 1.46 -2.24; Ti -1.59 -0.08 -2.23; Ru -0.59 -2.73 -0.02; Ru 2.71 0.78 -0.03; Ru -1.50 1.16 2.13; Ru 0.59 -1.53 -2.54; Ru -1.24 -1.48 2.37; Ti 2.57 -0.07 -2.48"}, "at_the_top": {"neighbours": {"Ru": {"count": 6, "shortest_Å": 2.66, "mean_Å": 2.9}, "Ti": {"count": 6, "shortest_Å": 2.47, "mean_Å": 2.85}}, "charge_e": -0.98, "volume_Å³": 20.0, "moment_μB": 0.0, "atoms_near": "Ti 1.49 1.95 -0.23; Ti -0.71 -1.13 -2.29; Ru -1.93 -1.82 0.12; Ru -1.55 0.04 2.18; Ti 1.54 -0.43 2.20; Ru 1.20 0.58 -2.47; Ru -0.12 -2.18 1.84; Ti 2.03 -2.17 -0.27; Ti -1.73 2.37 1.01; Ru 0.52 2.26 2.16; Ti -3.14 0.15 -0.46; Ru 3.20 -0.01 -0.21; Ru 0.03 -3.53 -0.45"}, "moving_most_across_the_top": "the guest", "at_the_end": {"neighbours": {"Ru": {"count": 6, "shortest_Å": 2.76, "mean_Å": 2.89}, "Ti": {"count": 6, "shortest_Å": 2.52, "mean_Å": 2.77}}, "charge_e": -1.05, "volume_Å³": 20.1, "moment_μB": 0.0}, "jump_Å": 2.4, "neighbours_left_behind": 6, "other_atoms_that_moved_over_1_Å": [], "band": [[0.0, 0.0], [0.1, 0.07], [0.2, 0.01], [0.3, 0.01], [0.6, 0.09], [1.1, 0.15], [1.7, 0.04], [2.2, -0.12], [2.4, -0.19], [2.4, -0.29]], "moved_with_spin": false, "rise_in_the_cell's_pressure_from_start_to_top_GPa": -0.31, "estimated_change_at_a_relaxed_volume_eV": {"barrier": -0.01}}}, {"hop": 4, "cell": 3, "between_sites_of": "Ti", "barrier_eV": {"r²SCAN": 1.01, "RPBE": 0.86}, "end_over_start_eV": {"r²SCAN": 0.22, "PBEsol": 0.19, "RPBE": 0.18}, "substitution_energy_eV": {"r²SCAN": 0.62, "PBEsol": 0.49, "RPBE": 0.49}, "binding_to_the_vacancy_eV": {"r²SCAN": 0.13, "PBEsol": 0.06, "RPBE": 0.07}, "activation_over_the_host's_own_atom_eV": {"PBEsol": 0.02, "RPBE": -0.11}, "vacancy's_formation_energy_with_no_guest_eV": {"r²SCAN": 2.28, "PBEsol": 2.26, "RPBE": 2.06}, "log10_of_the_hop's_rate_per_s": {"100 °C": {"r²SCAN": -0.8, "PBEsol": -0.9, "RPBE": 1.3, "spread": 2.2}, "400 °C": {"r²SCAN": 5.6, "PBEsol": 5.5, "RPBE": 6.7, "spread": 1.2}}, "in_r²SCAN": {"with_no_vacancy": {"distance_from_the_site_Å": 0.2, "neighbours": {"Ru": {"count": 7, "shortest_Å": 2.61, "mean_Å": 2.75}, "Ti": {"count": 5, "shortest_Å": 2.45, "mean_Å": 2.87}}, "charge_e": -0.8, "volume_Å³": 17.6, "moment_μB": 0.0}, "at_the_start": {"neighbours": {"Ru": {"count": 7, "shortest_Å": 2.6, "mean_Å": 2.76}, "Ti": {"count": 4, "shortest_Å": 2.46, "mean_Å": 2.82}}, "charge_e": -0.8, "volume_Å³": 18.4, "moment_μB": 0.0, "atoms_near": "Ti -1.78 -1.55 -0.68; Ru -0.48 2.37 -0.94; Ru 2.51 -0.70 0.25; Ti 0.72 0.57 2.55; Ru 0.65 -2.66 -0.46; Ru 1.80 1.95 0.81; Ru -1.97 -0.55 1.89; Ru 1.96 1.18 -1.66; Ru -0.27 -0.05 -2.94; Ti -2.60 1.38 0.40; Ti 1.01 -2.19 2.04"}, "at_the_top": {"neighbours": {"Ru": {"count": 7, "shortest_Å": 2.58, "mean_Å": 2.9}, "Ti": {"count": 4, "shortest_Å": 2.52, "mean_Å": 2.81}}, "charge_e": -0.68, "volume_Å³": 19.3, "moment_μB": 0.0, "atoms_near": "Ti 1.53 -0.46 1.96; Ru -2.14 -1.40 0.31; Ru 2.18 1.33 -0.49; Ru -0.42 1.41 -2.37; Ti -2.53 0.75 -0.93; Ti -0.96 -1.88 -2.04; Ru 2.56 -1.18 -1.00; Ti 1.13 -2.75 0.41; Ru -0.85 1.24 2.66; Ru -0.61 -1.58 2.56; Ru 1.35 2.39 1.73; Ru 0.52 3.49 -0.63"}, "moving_most_across_the_top": "the guest", "at_the_end": {"neighbours": {"Ru": {"count": 7, "shortest_Å": 2.6, "mean_Å": 2.69}, "Ti": {"count": 4, "shortest_Å": 2.55, "mean_Å": 2.72}}, "charge_e": -0.8, "volume_Å³": 17.1, "moment_μB": 0.0}, "jump_Å": 2.94, "neighbours_left_behind": 6, "other_atoms_that_moved_over_1_Å": [], "band": [[0.0, 0.0], [0.1, 0.07], [0.5, 0.44], [0.9, 0.83], [1.5], [2.0, 0.89], [2.4, 0.59], [2.7, 0.38], [2.9, 0.19], [2.9, 0.16]], "moved_with_spin": false, "rise_in_the_cell's_pressure_from_start_to_top_GPa": 0.32, "estimated_change_at_a_relaxed_volume_eV": {"barrier": 0.02}}}], "run_times": ["r²SCAN relaxations and elastic bands in our DFT code, for a hop into a vacancy, 4 runs (99 atoms): 27 to 46 s each on one H200.", "searches for lower electronic states, and single points in r²SCAN, PBEsol and RPBE, in our DFT code, 6 runs (99 to 100 atoms): 41 to 124 s each on one H200.", "a search for paths on the learned potential PET-MAD-S 1.6, 4 runs (99 atoms): 404 to 771 s each on 4 vCPUs (AMD EPYC).", "r²SCAN relaxations and elastic bands in our DFT code, for a hop into a vacancy, 4 runs (99 atoms): 25 to 46 s each on one H100.", "searches for lower electronic states, and single points in r²SCAN, PBEsol and RPBE, in our DFT code, 9 runs (99 to 100 atoms): 39 to 133 s each on one H100.", "r²SCAN relaxations in our DFT code, of a guest on the host's site, 4 runs (100 atoms): 190 to 232 s each on 8 vCPUs (AMD EPYC 9755, Intel Xeon 6975P-C).", "r²SCAN relaxation of an element's crystal in our DFT code, 3 runs (1 to 2 atoms): 9 to 12 s each on 8 vCPUs (AMD EPYC).", "PBEsol relaxation of an element's crystal in our DFT code, 3 runs (1 to 2 atoms): 8 to 9 s each on 8 vCPUs (AMD EPYC).", "RPBE relaxation of an element's crystal in our DFT code, 3 runs (1 to 2 atoms): 8 s each on 8 vCPUs (AMD EPYC)."]}